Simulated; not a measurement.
{"formula": "TaRuAs", "space_group": "F-43m", "property": "effective masses", "method": {"name": "r²SCAN without spin–orbit coupling or phonons, as the bare bands' conductivity masses, averaged over each edge's carriers at 300 K", "program": "The DFT code and BoltzTraP2 26.3.1", "known_error": "We have no test on the edges of a gap that may lie between d levels, whose masses depend strongly on the functional."}, "notes": ["The distance to the next band is the least at one k-point, among the states within 0.1 eV of the edge.", "Spin–orbit coupling splits a degenerate valence top, and in our tests on nine cubic crystals made the holes' density-of-states mass 1.8 times lighter."], "caution": "Some of these results are doubtful; see the notes after them.", "values": {"electron_mass_mₑ": 0.33, "electron_density_of_states_mass_mₑ": 0.69, "effective_density_of_conduction_states_at_300_K_per_cm3": 1.5e+19, "conduction_bottom_at": "X", "distance_to_the_next_conduction_band_eV": 1.22, "hole_mass_mₑ": 0.65, "hole_density_of_states_mass_mₑ": 2.6, "effective_density_of_valence_states_at_300_K_per_cm3": 1.1e+20, "valence_top_at": "L", "distance_to_the_next_valence_band_eV": 0.0}, "structure": {"cell": {"a": 5.934}, "sites": [["Ta", "4a", 0, 0, 0], ["Ru", "4c", 0.25, 0.25, 0.25], ["As", "4b", 0.5, 0.5, 0.5]], "relaxed_in": "r²SCAN", "starting_structure": "a calculated one from the Alexandria database"}, "ground_state": {"method": "r²SCAN", "program": "dft", "energy_above_hull_meV_per_atom": 0, "magnetic_order": "none"}, "notes_on_the_results": {"notes": ["Two bands meet at the valence top.", "HSE06 puts the conduction bottom at Γ, so the electrons' masses may differ from these.", "The remaining notes are on the crystal's structure and ground state.", "At its size, the gap in r²SCAN is typically 20 to 40% too narrow, by our tests, and can be under half the real one."]}, "run_times": {"this_property": ["r²SCAN single point with band energies, 6 runs (3 atoms, 432 k-points): from 6 s (bands at 45 k-points) to 12 s (bands at 320 k-points) on 4 vCPUs (AMD EPYC), summing to 54 s.", "BoltzTraP2, band interpolation and Boltzmann transport (3 atoms, 4 bands, 462 irreducible k-points): 41 s on 4 vCPUs (AMD EPYC).", "Together these used 6.3 vCPU-minutes."]}}